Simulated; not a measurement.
{"formula": "FeRh6Ir", "space_group": "P4/mmm", "property": "electric field gradients and quadrupole couplings", "method": {"name": "r²SCAN", "program": "dft", "known_error": "These runs use the DFT code's usual PAW data, as the ground state did."}, "notes": ["The gradients are for atoms at rest. Vzz is the tensor's principal value of largest size. A coupling is the size of eQVzz/h, for the isotope's tabulated quadrupole moment Q (Stone, IAEA, INDC(NDS)-0833, 2021). A site's number counts its element's sites in the structure's order.", "Spin–orbit coupling is left out, which can move the gradients at and beside Ir. In our tests it moved some heavy elements' by next to nothing, and Bi's in Bi₂Se₃ by over half.", "The gradients are those of the magnetic state, whose order, uneven filling of the orbitals or slight distortion can give a site a gradient or an asymmetry that the structure's symmetry forbids. Where it makes a site's atoms differ, the largest is given. An NQR line leaves out the hyperfine field of that order, which would split it.", "The remaining notes are on the crystal's structure and ground state.", "r²SCAN puts the magnetic metals Cr, Fe and Co too low in energy beside many of their compounds, so one that has been made can seem unstable, most of all where that element is among its competing phases.", "A non-collinear magnetic order, of which none was calculated, may be lower.", "r²SCAN can give a metal moments that are too large, or that the real one lacks, and can choose the wrong order."], "caution": "Some of these results are doubtful; see the notes after them.", "values": {"sites": {"Fe": {"Vzz_1e21_V_per_m2": -0.91, "asymmetry": 0.0}, "Rh1": {"Vzz_1e21_V_per_m2": 2.41, "asymmetry": 0.18}, "Rh2": {"Vzz_1e21_V_per_m2": -0.92, "asymmetry": 0.49}, "Ir": {"Vzz_1e21_V_per_m2": 5.74, "asymmetry": 0.0, "Vzz_axis": "along c", "isotope": "191Ir", "quadrupole_coupling_size_MHz": 113, "highest_NQR_line_MHz": 56.6}}}, "structure": {"cell": {"a": 5.36, "c": 3.8}, "sites": [["Fe", "1a", 0, 0, 0], ["Rh", "2f", 0, 0.5, 0], ["Rh", "4k", 0.2497, 0.2497, 0.5], ["Ir", "1c", 0.5, 0.5, 0]], "relaxed_in": "r²SCAN", "starting_structure": "a calculated one from the Alexandria database"}, "ground_state": {"method": "r²SCAN", "program": "dft", "energy_above_hull_meV_per_atom": 23, "magnetic_order": "antiferromagnetic"}, "notes_on_the_results": {"notes": ["By Löwdin's projections in the DFT code, Ir's d orbitals hold 7.81 electrons, and dxy + dx²−y² − (dxz + dyz)/2 − dz² is +0.04, with z along the axis of Vzz. These counts move charge from anions to cations, so they compare only between sites with like neighbours, and to about 0.03 electron. A positive imbalance makes Vzz more positive, but uneven p orbitals, which aren't counted, often outweigh it.", "The gradient at Ir is less sure than the known error says.", "At Fe, Rh1 and Rh2, a coarser mesh of k-points may change the gradient by up to a quarter, or by 0.04 × 10²¹ V/m² where it is small.", "The remaining notes are on the crystal's structure and ground state.", "The crystal lies 23 meV per atom above another structure of this formula, one built by analogy with a form of ScRh₆Ir, in space group Fm-3m."]}, "run_times": {"this_property": ["r²SCAN single point with electric field gradients (16 atoms, 864 k-points, spin-polarised): 68 s on 16 vCPUs (Intel Xeon).", "r²SCAN single point with electric field gradients on a coarser k-mesh as a check (16 atoms, 8×8×8 k-mesh, spin-polarised): 3.5 min on 4 vCPUs (Intel Xeon).", "r²SCAN single point (16 atoms, 8×8×8 k-mesh, spin-polarised): 38 s on 16 vCPUs (Intel Xeon).", "Together these used 42 vCPU-minutes."]}}